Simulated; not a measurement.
{"step": "H in a bond of the channel → H on the interface's O, in a cell of charge +1", "site": "one of the stack's own O atoms", "place": "0.5 Å into the amorphous SiO₂ from interface 2, strained Si₀.₅Ge₀.₅(001) under SiO₂", "stack": "SiO₂ on strained Si₀.₅Ge₀.₅(001)", "series": ["a proton that crosses the interface in a stack of SiO₂ on strained Si₀.₅Ge₀.₅(001)"], "model": "The clean cell has 208 atoms and is 10.9 × 10.9 Å in the plane. It repeats 18 Å of Si₀.₅Ge₀.₅ and 12 Å of amorphous SiO₂, with no vacuum. In the plane the Si₀.₅Ge₀.₅ has r²SCAN's lattice constant of Si (a = 5.444 Å). The alloy is ordered, but its atoms that bond to the film's anions are all Si, and so are those that bear H. Its band edges are those of a 16-atom cell, which in r²SCAN lay within 0.06 eV (about 10% of the gap) of the mean of six random 64-atom ones. The film is one small, fully bonded network of about 2.2 g/cm³, which stands in for the glass. The channel's atoms with one, two and three bonds to O number 2, 5 and 2 at interface 1, and 2, 5 and 0 at interface 2. The cell has the bonds of a model of SiO₂ on Si(001). That is one of 48 networks that were annealed by switching bonds under a model of springs, with six H atoms on chosen sorts of site. The learned potential PET-MAD relaxed the lowest, and r²SCAN chose among eight for a low energy, a clean gap, a small field in the channel and a usual density. The cell was aged until 47 anneals and pushes with PET-MAD proposed nothing that r²SCAN put 0.01 eV lower. r²SCAN then relaxed its atoms and its period. A real interface has many local structures, and this is only one. The disorder of so small a cell leaves a built-in field of about 0.5 V/nm in the film, in HSE06, which shifts its levels with depth.", "method": "Plane-wave PAW DFT in our DFT code, with waves that fade out about a cutoff of 510 eV and end at 561, the one k-point (¼, ¼, ¼) and 0.01 eV of Gaussian smearing. A model of springs sketched routes for this step, with its possible partners and the sides from which they meet. A learned potential followed those, and proposed 2 routes. The meta-GGA r²SCAN took a single point at each one's top, and relaxed the ends of each, with all atoms free in a fixed lattice. It ran a climbing-image nudged elastic band of five inner images on 1 of them. The screened hybrid HSE06 then relaxed that route's ends and band again. The values in the double range-separated hybrid HISS are single points on HSE06's structures. A charge's periodic images are removed by this study's own solution of Komsa and Pasquarello's model for layered dielectrics. A band edge is the bulk's in the same functional, lined up by the potential in its layer. Every functional's start, top and end were solved with a search for lower electronic states. This is one step at one site of one model, and another mechanism can be lower. The energies have no vibrations, tunnelling or temperature.", "known_errors": "Against 10 measured activation energies of H₂'s reaction with dangling bonds and of the H's loss, with zero-point terms, HSE06 was 0.35 eV off on average (16% of their size). That missed our marks, but beat predicting no change between like cases. The others' mean misses were: HISS 0.36 eV (17%), r²SCAN 0.39 eV (18%). At the Si and Ge of a channel, its barriers counted from H₂ in the gas were on average 0.33 eV too low (21%), and its energies to free an H atom 0.48 eV too high (18%). Some of the measured barriers count from H₂ dissolved in the oxide, which could move that first error by 0.1 eV (6%) either way. Those are all in Si, SiGe, SiC or SiO₂, and no other material's, passivant's or step's energy was checked. In 162 cases drawn at random, a wider search from another seed found a top over 0.1 eV lower in r²SCAN for 11, by up to 1.05 eV (65% of its barrier). In 124 cases, VASP's r²SCAN barrier on the same structures differed by 0.01 eV on average (0.9%).", "notes": ["In HSE06 and r²SCAN the path passes a well of at least 0.60 eV, so it is more than one step, and only one of its tops was climbed."], "conventions": "The reaction energy is the end's less the start's. Each is this route's own local minimum, with the reactants or the products side by side, and their lowest form can lie well under it. Atoms keep their numbers in the clean stack, but for added ones and the site's own H, which follow those, and z runs across the layers. Each near atom is given in one periodic image, so a bond may cross the cell's edge. An IAO charge is an atom's charge in our DFT code's intrinsic atomic orbitals. This thin cell's gap is wider than the bulk's, so it can hold a carrier on atoms that it would leave in a thick layer.", "bonds_in_HSE06": {"broken": ["Si8–H209", "Si14–H209"], "formed": ["Si8–Si14", "O155–H209"]}, "barrier_eV": {"HSE06": 1.41, "HISS": 1.65, "r²SCAN": 1.37}, "reverse_barrier_eV": {"HSE06": 1.18, "HISS": 1.37, "r²SCAN": 1.0}, "reaction_energy_eV": {"HSE06": 0.23, "HISS": 0.29, "r²SCAN": 0.38}, "agreement_of_the_functionals": {"spread_of_the_barrier": "0.28 eV, or 20% of HSE06's barrier", "all_give_the_reaction_energy_one_sign": true}, "paths": {"HSE06": {"distance_along_it_angstrom": [0.0, 1.29, 2.51, 3.92, 4.69, 6.18, 7.73], "uncorrected_energy_eV": [0.0, 0.66, 0.17, 0.4, 0.07, 1.4, 0.19], "lengths_angstrom": {"Si8–Si14": [3.05, 2.62, 2.37, 2.77, 3.12, 2.53, 2.35], "Si8–H209": [1.64, 1.89, 2.84, 1.72, 1.6, 1.93, 2.7], "Si14–H209": [1.58, 1.53, 1.57, 1.56, 1.59, 1.97, 3.05], "O155–H209": [3.44, 2.31, 2.27, 2.48, 2.87, 1.35, 1.01]}}, "r²SCAN": {"distance_along_it_angstrom": [0.0, 1.39, 2.51, 3.83, 4.76, 6.19, 7.73], "uncorrected_energy_eV": [0.0, 0.7, 0.18, 0.56, 0.1, 1.37, 0.33], "lengths_angstrom": {"Si8–Si14": [3.09, 2.54, 2.36, 2.68, 3.1, 2.5, 2.35], "Si8–H209": [1.63, 2.03, 2.83, 1.82, 1.59, 1.88, 2.68], "Si14–H209": [1.58, 1.52, 1.57, 1.54, 1.62, 2.14, 3.05], "O155–H209": [3.41, 2.25, 2.26, 2.39, 2.73, 1.33, 1.01]}}}, "hydrogen's_vibrations_in_r²SCAN": {"moving_atoms_with_all_others_held": ["H209"], "harmonic_modes_per_cm": {"start": [567, 751, 1922], "top": ["1324i", 783, 947], "end": [849, 1308, 2722]}, "zero_point_energy_to_add_eV": {"barrier": {"H": -0.094, "D": -0.066}, "reverse_barrier": {"H": -0.195, "D": -0.138}, "reaction_energy": {"H": 0.102, "D": 0.072}}}, "rates": {"about": "Estimates as (kT/h) exp(−barrier/kT), with any zero-point term above, and with no entropy or tunnelling. They are for atoms that already lie as at that end, so the supply of a reactant isn't in them. A barrier under 0.15 eV has none, nor has a path with no top between its ends, or an end that is held or that lies over a dip. The isotope ratio is from the harmonic partition functions of the modes above. An error of 0.1 eV is a factor of 18 at 125 °C, and of 6 at 400 °C.", "forward at 125 °C": {"log10_per_second": {"HSE06": -3.7, "HISS": -6.8, "r²SCAN": -3.2}, "spread_in_decades": 3.6, "rate_over_that_with_D_for_every_moving_H": 2.4}, "forward at 400 °C": {"log10_per_second": {"HSE06": 3.3, "HISS": 1.5, "r²SCAN": 3.6}, "spread_in_decades": 2.1, "rate_over_that_with_D_for_every_moving_H": 1.8}, "reverse at 125 °C": {"log10_per_second": {"HSE06": 0.5, "HISS": -2.0, "r²SCAN": 2.7}, "spread_in_decades": 4.7, "rate_over_that_with_D_for_every_moving_H": 5.1}, "reverse at 400 °C": {"log10_per_second": {"HSE06": 5.8, "HISS": 4.3, "r²SCAN": 7.1}, "spread_in_decades": 2.8, "rate_over_that_with_D_for_every_moving_H": 2.6}}, "electrons_in_HSE06": {"gap of Si₀.₅Ge₀.₅, eV": 0.74, "start": {"iao_charges": {"H209": -0.12, "Si8": 0.81, "Si14": 0.12, "O155": -0.9}, "localised orbitals over the valence edge of Si₀.₅Ge₀.₅": [{"eV": 0.83, "spin": "both", "filling": 0.0, "largest_shares": {"Si14": 0.12, "Si8": 0.11, "H209": 0.07, "Si5": 0.03}}]}, "top": {"iao_charges": {"H209": 0.24, "Si8": 0.58, "Si14": -0.06, "O155": -0.8}, "localised orbitals over the valence edge of Si₀.₅Ge₀.₅": [{"eV": 0.51, "spin": "both", "filling": 0.0, "largest_shares": {"H209": 0.12, "Si14": 0.11, "Si8": 0.09, "Ge11": 0.06}}]}, "end": {"iao_charges": {"H209": 0.41, "Si8": 0.54, "Si14": -0.11, "O155": -0.75}}}, "ends_in_HSE06": {"start": [{"atom": "H209", "bonds_angstrom": {"Si14": 1.581, "Si8": 1.638}, "bond_angles_degrees": [143.2]}, {"atom": "Si8", "bonds_angstrom": {"O185": 1.63, "H209": 1.638, "Si7": 2.387, "Ge11": 2.404}, "bond_angles_degrees": [86.7, 100.1, 111.0, 113.4, 114.9, 126.6]}, {"atom": "Si14", "bonds_angstrom": {"H209": 1.581, "Si23": 2.314, "Si5": 2.324, "Ge22": 2.353}, "bond_angles_degrees": [99.7, 102.9, 105.8, 107.7, 114.3, 123.1]}, {"atom": "O155", "bonds_angstrom": {"Si120": 1.62, "Si5": 1.624}, "bond_angles_degrees": [155.3]}], "end": [{"atom": "H209", "bonds_angstrom": {"O155": 1.006}}, {"atom": "Si8", "bonds_angstrom": {"O185": 1.713, "Si14": 2.351, "Si7": 2.4, "Ge11": 2.405}, "bond_angles_degrees": [105.2, 105.5, 106.1, 107.2, 107.3, 124.5]}, {"atom": "Si14", "bonds_angstrom": {"Si5": 2.319, "Si23": 2.321, "Si8": 2.351, "Ge22": 2.372}, "bond_angles_degrees": [99.5, 99.7, 107.4, 110.2, 117.1, 124.0]}, {"atom": "O155", "bonds_angstrom": {"H209": 1.006, "Si120": 1.725, "Si5": 1.831}, "bond_angles_degrees": [108.1, 110.9, 139.3]}]}, "near_atoms_in_HSE06_angstrom": {"start": {"H209": [1.49, -0.32, 1.13], "O155": [-0.93, 1.1, -0.87], "Si8": [1.6, -1.66, 0.2], "Si14": [0.47, 0.55, 1.98], "Si5": [-0.42, 1.99, 0.39], "O185": [1.72, -0.97, -1.28], "Si120": [-2.03, 0.48, -1.88], "Si7": [-0.23, -3.18, 0.39], "O184": [0.7, 3.08, -0.11], "O170": [-1.29, -0.47, -2.96], "O161": [-3.11, -0.41, -1.06], "Si23": [-0.81, -0.96, 3.17], "Si129": [2.82, 0.12, -1.84], "Ge15": [-2.06, -2.23, 1.59], "H110": [-0.52, -3.37, -1.05], "O154": [3.53, 0.56, -0.46], "O189": [2.13, 1.41, -2.53], "O202": [-2.77, 1.73, -2.58], "Ge22": [1.99, 1.78, 3.29], "Ge11": [3.43, -2.32, 1.62], "Ge13": [-1.98, 3.22, 1.68], "Ge29": [-2.16, 0.44, 4.52], "Si32": [0.65, -2.28, 4.46], "Ge24": [2.02, -3.69, 3.07], "O160": [4.1, -3.93, -1.1]}, "top, those over 0.1 Å from the start": {"H209": [0.0, 0.0, 0.0], "O155": [-0.81, 0.85, -0.67], "Si8": [1.35, -1.37, 0.25], "Si14": [0.56, 0.44, 1.83], "Si5": [-0.44, 2.06, 0.52], "Si120": [-1.99, 0.43, -1.8], "O202": [-2.61, 1.81, -2.34], "Ge22": [2.03, 1.71, 3.2], "Ge11": [3.24, -2.17, 1.61], "Ge13": [-2.09, 3.29, 1.69]}, "end, those over 0.1 Å from the start": {"H209": [0.1, 0.36, -1.14], "O155": [-0.7, 0.95, -0.95], "Si8": [1.45, -1.35, 0.45], "Si14": [0.63, 0.34, 1.87], "Si5": [-0.33, 1.96, 0.52], "O185": [1.49, -0.67, -1.12], "O161": [-3.07, -0.37, -0.97], "O202": [-2.69, 1.82, -2.42]}}, "run_times": ["r²SCAN relaxation in our DFT code (208 atoms): 57 s on 16 vCPUs (AMD EPYC).", "r²SCAN single point with a search for lower states in our DFT code (208 atoms): 113 s on 16 vCPUs (AMD EPYC).", "sketches of the reaction's routes from a model of springs: 4 s on 2 vCPUs (AMD EPYC).", "searches for saddles and their ends with a learned potential, and not DFT (209 atoms): 20 s on one shared H100.", "r²SCAN single point in our DFT code, 2 runs (209 atoms): 39 s each on 16 vCPUs (AMD EPYC).", "r²SCAN relaxation of a reaction's end in our DFT code, 4 runs (209 atoms): 83 to 129 s each on 16 vCPUs (AMD EPYC, AMD EPYC 9755).", "r²SCAN elastic band in our DFT code (209 atoms): 40 s on one H100.", "r²SCAN single point with a search for lower states in our DFT code, 3 runs (209 atoms): 11 s each on one H100.", "HSE06 relaxation in our DFT code (208 atoms): 292 s on 16 vCPUs (AMD EPYC).", "HSE06 single point with a search for lower states in our DFT code (208 atoms): 31 s on one H200.", "HSE06 relaxation of a reaction's end in our DFT code, 2 runs (209 atoms): 13 to 14 s each on one H100.", "HSE06 elastic band in our DFT code (209 atoms): 96 s on one H100.", "HSE06 single point with a search for lower states in our DFT code, 3 runs (209 atoms): 34 to 35 s each on one H100.", "HISS single point with a search for lower states in our DFT code, 4 runs (208 to 209 atoms): 48 to 64 s each on one H100.", "r²SCAN displacements of hydrogen in our DFT code, 3 runs (209 atoms): 231 to 252 s each on 16 vCPUs (AMD EPYC 9755)."]}